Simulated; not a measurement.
{"formula": "BaAg(SO4)2", "space_group": "C2/m", "property": "magnetic ground state among collinear orders", "method": {"name": "r²SCAN", "program": "dft", "known_error": "On insulators without a U in our tests, it told rightly whether a magnet has a net moment or is an antiferromagnet in 124 of 135, missed measured ordered moments by 0.4 μB on average, and gave an order to 9 of 22 that really have none. Its competing phases and elements may have used one too. Put on one zero, their energies agreed within 0.13 meV per atom in nine of ten, but about one magnetic run in fifty ended in another state."}, "notes": ["The moments are spins alone, and a site's is that within a sphere whose radius is about 0.4 of its atom's shortest bond.", "A label such as O3 counts that element's sites, in the structure's order."], "caution": "Some of these results are doubtful; see the notes after them.", "structure": {"cell": {"a": 8.626, "b": 5.254, "c": 8.009, "beta": 92.51}, "sites": [["Ag", "2a", 0, 0, 0], ["Ba", "2c", 0, 0, 0.5], ["S", "4i", 0.3878, 0, 0.7776], ["O", "4i", 0.276, 0, 0.9053], ["O", "4i", 0.321, 0, 0.6029], ["O", "8j", 0.0087, 0.2694, 0.2082]], "relaxed_in": "r²SCAN", "starting_structure": "a calculated one, made by putting other elements into a structure from the Materials Project or the Crystallography Open Database and relaxing it with the learned potential PET-OMat"}, "values": {"magnetic_order": "antiferromagnetic", "kind_of_order_is_decided_in_this_method": true, "net_moment_μB_per_formula_unit": 0.0, "site_moments_μB": {"Ag": [0.48, -0.48], "O3": [0.07, -0.07]}, "list_of_orders": [{"order": "the ground state's order (spins opposed in half of the Ag–Ag pairs at 5.05 Å and all at 8.02 Å)", "energy_meV_per_magnetic_atom": -30}, {"order": "spins opposed in half of the Ag–Ag pairs at 5.05 Å and none at 8.02 Å", "energy_meV_per_magnetic_atom": -30}, {"order": "spins opposed in none of the Ag–Ag pairs at 5.05 Å and all at 8.02 Å", "energy_meV_per_magnetic_atom": -0.5}, {"order": "parallel spins", "energy_meV_per_magnetic_atom": 0}, {"order": "spins opposed in all of the Ag–Ag pairs at 5.05 Å and all at 8.02 Å", "energy_meV_per_magnetic_atom": 0.3}]}, "ground_state": {"method": "r²SCAN", "program": "dft", "energy_above_hull_meV_per_atom": 43}, "notes_on_the_results": {"notes": ["By their coarse meshes of k-points, the list's energies can be several meV off.", "Spins are opposed in half of the Ag–Ag pairs at 5.05 Å and in all at 5.25 Å. The spins form alternating (1 1 −1) layers, 4.0 Å apart.", "This is the lowest state found from seven collinear starts. The list's distances and energies, per Ag, are from rougher runs with fewer k-points, on the structure relaxed from parallel spins. With the two compared states relaxed and with the full k-points, this state lies 31 meV per Ag below parallel spins. The list leaves out further states, from +0.8 up.", "Without a U, the gap in r²SCAN of a compound with moments on an open d shell can be several times too narrow."]}}